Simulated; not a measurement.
{"formula": "CaYbNi4Ge2", "space_group": "P-6m2", "property": "optical response and colour of a metal", "method": {"name": "r²SCAN", "program": "dft", "known_error": "In our tests on 21 metals, its reflectance near 633 nm missed the measured one by 4 percentage points in the median, but by 19 to 28 in copper, TiN and AuAl₂, and in an earlier test by 38 in VN."}, "notes": ["The spectrum is that of independent particles, without local fields or spin–orbit coupling. The free electrons' damping isn't calculated, but taken as 0.1 eV. The transitions between bands are smeared by 0.1 eV, and their lifetimes, which would smooth peaks and dips, are left out.", "A reflectance is a flat surface's at normal incidence, and the colour is that of its mirror reflection in daylight. They and ε are means over polarisations. The film is free-standing and has that mean ε, and the sunlight is AM1.5G. The sphere is far smaller than the wavelength, and a value for a range is a mean over photon energy.", "Correlation, which makes the electrons of a narrow f band heavier, is left out, so the real plasma energies are probably lower. r²SCAN misplaces the f levels of Yb, so the transitions from or to them are unreliable.", "The lowest plasmon is taken as the first energy at which ε₁ rises through zero with an ε₂ under 2, or under 5 if that zero is sharp. The strongest peak of energy loss can lie far higher. Over 8 eV ε₁ often grazes zero, so the plasmon can be many eV wide, and another zero could have counted. Its energy hasn't been tested against measurement.", "The remaining notes are on the crystal's structure and ground state.", "r²SCAN binds trivalent Yb too weakly, by about 0.6 eV for each Yb atom beyond its usual error, and divalent YbCl₂ by 0.4, in our tests against measurement. It also puts Yb's filled 4f levels too high, which narrows the gap of a compound of divalent Yb or closes it."], "caution": "The crystal's structure or ground state is in some doubt; see the notes after the results.", "structure": {"cell": {"a": 4.044, "c": 9.582}, "sites": [["Ca", "1a", 0, 0, 0], ["Yb", "1d", "1/3", "2/3", 0.5], ["Ni", "2g", 0, 0, 0.2983], ["Ni", "2h", "1/3", "2/3", 0.2126], ["Ge", "2i", "2/3", "1/3", 0.2546]], "relaxed_in": "r²SCAN", "starting_structure": "a calculated one from the Open Quantum Materials Database"}, "values": {"unscreened_plasma_energy_of_free_electrons_eV": 4.85, "least_unscreened_plasma_energy_over_polarisations_eV": 2.64, "polarisation_of_plasmon_and_onset": "across c", "lowest_plasmon_eV": 13.95, "interband_onset_eV": null, "reflectance_percent": {"450 nm": 45, "550 nm": 45, "633 nm": 54, "650 nm": 56}, "permittivity_at_633_nm": {"ε1": -4.2, "ε2": 9.7}, "interband_ε2": {"0.5 eV": 69, "0.75 eV": 23, "1 eV": 14, "1.25 eV": 12, "1.5 eV": 15, "2 eV": 9.2, "3 eV": 7.6, "5 eV": 5.8}, "plasmonic_quality_−ε1/ε2_at_633_nm": 0.43, "colour_CIELAB": {"L*": 74, "a*": 5, "b*": 3, "C*": 6}, "sunlight_absorbed_by_an_opaque_piece_percent": 39, "daylight_through_a_10_nm_film_percent": 42, "width_of_hyperbolic_range_eV": 0.0, "absorption_of_a_small_sphere_in_water_um2_per_um3": {"400 to 700 nm": 28, "700 to 1350 nm": 6.3}, "mean_interband_ε2_from_800_to_2500_nm": 21}, "ground_state": {"method": "r²SCAN", "program": "dft", "energy_above_hull_meV_per_atom": 32, "magnetic_order": "none", "kind_of_order_is_decided_in_this_method": false}, "notes_on_the_results": {"notes": ["The free electrons' plasma energy is 4.85 eV (5.6 across c and 2.6 along c). The plasmon is given for light polarised across c, where the crystal conducts best. That polarisation's ε₁ first rises through zero at 4.08 eV, but with an ε₂ of 5.0 that is too damped to count as a plasmon. With such a loss a zero counts only if its width is under a fifth of its energy, and this one's width is 3.43 eV. The lowest zero that is sharp, or has little loss, is the plasmon at 13.95 eV.", "Up to 8 eV, the mean ε₂ of the transitions between bands has local peaks of 5.8 at 4.8 eV and 6.1 at 6.5 eV. For light polarised across c, the ε₂ of the transitions between bands is already over 1 at 0.3 eV, the lowest energy that is looked at, so no onset is given. A clear window, in which it stays under 1 just above the plasmon, is looked for only where the plasmon lies under 5 eV.", "At 633 nm, by axis, ε is −5.7 + 8.5i across c and −1.0 + 12i along c. Depending on the polarisation, it reflects 58% across c and 47% along c, a contrast of 11 points.", "The absorption of a small sphere of it in water has no strong, clear peak between 0.5 and 5 eV, but rises to 58 μm² per μm³ by 5 eV. The sphere's plasmon needs ε₁ near −3.5 and a small ε₂.", "From 2.99 eV to 4.08 eV, ε₁ is negative for one polarisation and positive for another, and that is the widest of several such stretches. But to count as hyperbolic it has to be larger in size than ε₂ in both, and no such range is 0.05 eV wide. Within that stretch it comes nearest at 3.36 eV, where ε is −1.7 + 6.0i across c and 1.2 + 4.5i along c.", "The remaining notes are on the crystal's structure and ground state.", "The magnetic order is undecided, since the lowest states are too close to rank with confidence.", "Spin–orbit coupling takes the ground state's density of states at the Fermi level from 0.76 to 1.40 per eV per atom. So large a change may come from a sharp peak, and is then unreliable."]}, "run_times": {"this_property": ["r²SCAN single point with independent-particle optics (8 atoms, 605 k-points, 140 bands, k·p interpolation between the k-points): 61 s on 4 vCPUs (AMD EPYC)."]}}